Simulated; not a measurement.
{"formula": "Mg2CdZnS4", "space_group": "I-42m", "property": "point defect", "of": {"defect": "Mg on Zn's site"}, "method": {"name": "r²SCAN supercell at one k-point, searched from several starting structures in PBEsol, corrected for its size, and set against HSE06's band edges", "program": "VASP 6.6.1, with our DFT code for the band edges and the permittivity, and pydefect 0.10.1 for the correction", "known_error": "This sort of defect wasn't checked systematically, but donors' levels deeper than 0.1 eV were 0.4 eV from measured ones on average, and anion vacancies' 0.6 eV; formation energies were 0.5 eV off for Schottky and Frenkel pairs, nearly all in halides, and a like calculation of neutral oxygen vacancies was 0.8 eV off."}, "notes": ["Charges from +2 to −2 were calculated, in a supercell of 48 atoms whose images lie 10.6 Å apart. There, at one mean-value k-point, away from Γ, VASP relaxed 16 defect structures with PBEsol, and then, with r²SCAN, the best at each charge that the defect held. A relaxation stops, often at its first step in the second functional, once it is predicted to gain under 4 meV more in the first or 8 meV in the second, and that gain is counted. One that runs out of steps may have up to 50 meV left. The size correction (after Kumagai and Oba) uses a static permittivity of 7.4 to 7.5 by axis.", "An electron that might trap itself beside it wasn't sought. Only the nearest neighbours are listed, so longer bonds may be left out. HSE06 often makes so wide a gap too narrow, by a few tenths of an eV or, in the widest, by over 2 eV, so levels may lie further from one edge or both than is given, and one just inside the true gap may be missed. The edges' error also passes into the formation energies of charged states, and of those with a shallow or localised carrier.", "The remaining notes are on the crystal's structure and ground state.", "The gap in r²SCAN is typically 20 to 30% too narrow, by our tests."], "structure": {"cell": {"a": 5.669, "c": 11.184}, "sites": [["Mg", "4d", 0, 0.5, 0.25], ["Cd", "2a", 0, 0, 0], ["Zn", "2b", 0, 0, 0.5], ["S", "8i", 0.2348, 0.2348, 0.3748]], "relaxed_in": "r²SCAN", "starting_structure": "a calculated one from the Alexandria database"}, "values": {"host_band_gap_eV": 3.46, "stable_charges": [0], "transition_levels": [], "formation_energy_with_fermi_level_at_valence_band_top_eV": {"+2": 0.28, "0": 0.0}, "formation_energy_with_fermi_level_in_mid_gap_eV": 0.0, "growth_for_these_energies": {"favours_the_defect": "most", "chemical_potentials_from_elements_at_0_K_eV": {"Mg": -1.74, "Zn": -0.34}, "in_equilibrium_with": ["the phases into which the crystal would decompose, in its place", "solid MgS from the Materials Project", "solid ZnS from the Materials Project"]}}, "ground_state": {"method": "r²SCAN", "program": "our DFT code", "energy_above_hull_meV_per_atom": 22, "magnetic_order": "none"}, "notes_on_the_results": {"notes": ["Aligned by the mean electrostatic potential, HSE06's valence-band top lies 0.44 eV below r²SCAN's, and its conduction-band bottom 0.12 eV above r²SCAN's, whose gap is 2.90 eV with the supercell's settings. Unless it is said below, a deep level stays put while those edges move, so its depth changes by that edge's shift.", "The defect is neutral at every Fermi level, with no level in the gap. No positive state was found to be stable in the gap (though the crossing (+2/0) lies only 0.14 eV inside the valence band).", "At a charge of 0, it has 4 S at 2.44 Å, where Zn had 4 S at 2.35 Å.", "At a charge of +2 it or the atoms near it can rearrange, but the best such structure that was found misses being stable by 0.28 eV where it comes nearest: it has 4 S at 2.33 to 2.47 Å, where Zn had 4 S at 2.35 Å, and lies 0.5 Å off the site, and 2 S atoms have moved 0.9 Å off their sites, and two S have formed a bond of 2.13 Å.", "These energies put the crystal 22 meV per atom above its competing phases of other formulas, which is within the functional's error, so it is taken as level with them, which narrows the chemical potentials' range or fixes them."]}, "run_times": {"this_property": ["Our DFT code, r²SCAN single point (8 atoms, 75 k-points): 8 s on 4 vCPUs (AMD EPYC).", "Our DFT code, HSE06 single point (8 atoms, 75 k-points): 28 s on 16 vCPUs (AMD EPYC).", "Our DFT code, r²SCAN single point with band energies (8 atoms, 5×5×5 k-mesh, bands at 4 k-points): 10 s on 4 vCPUs (AMD EPYC).", "Our DFT code, r²SCAN DFPT Γ-point phonons, permittivity and Born charges with their ground state (8 atoms, 75 k-points, further k-points of its own for the field's response): 15 s on 16 vCPUs (AMD EPYC).", "pydefect, finite-size charge corrections, 17 runs: 2 to 4 s each on 4 vCPUs (Intel Xeon), summing to 43 s.", "Its runs, timed or not, include those on the perfect crystal, and any on an element, but not those behind its hull of competing phases."]}}